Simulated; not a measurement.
{"formula": "C8H16HgMnN12S8", "space_group": "I-4", "property": "magnetic ground state among collinear orders", "method": {"name": "r²SCAN+rVV10", "program": "dft", "known_error": "On insulators without a U in our tests, it told rightly whether a magnet has a net moment or is an antiferromagnet in 124 of 135, missed measured ordered moments by 0.4 μB on average, and gave an order to 9 of 22 that really have none. Its competing phases and elements may have used any of our builds. Put on one zero, their energies agreed within 0.13 meV per atom in nine of ten, but about one magnetic run in fifty ended in another state."}, "notes": ["The moments are spins alone, and a site's is that within a sphere whose radius is about 0.4 of its atom's shortest bond.", "The values with spin–orbit coupling rest on a further run, with no atom moved and the spins started along c. All the others leave it out.", "Without a U, the gap in r²SCAN+rVV10 of a compound with moments on an open d shell can be several times too narrow."], "caution": "Some of these results are doubtful; see the notes after them.", "structure": {"cell": {"a": 17.358, "c": 3.995}, "sites": [["Hg", "2a", 0, 0, 0], ["Mn", "2c", 0, 0.5, 0.25], ["C", "8g", 0.0468, 0.1974, 0.1947], ["C", "8g", 0.0992, 0.6289, 0.8678], ["N", "8g", 0.0275, 0.27, 0.2544], ["N", "8g", 0.0647, 0.5791, 1.0011], ["N", "8g", 0.1125, 0.1822, 0.041], ["H", "8g", 0.0237, 0.7179, 0.3643], ["H", "8g", 0.0626, 0.3142, 0.1908], ["H", "8g", 0.1279, 0.1272, -0.0133], ["H", "8g", 0.1456, 0.2261, -0.0472], ["S", "8g", 0.0148, 0.8732, 0.3417], ["S", "8g", 0.1458, 0.6983, 0.6894]], "relaxed_in": "r²SCAN+rVV10", "starting_structure": "a measured one from the Crystallography Open Database"}, "values": {"magnetic_order": "ferromagnetic", "kind_of_order_is_decided_in_this_method": false, "net_moment_μB_per_formula_unit": 5.0, "magnetisation_T": 0.097, "site_moments_μB": {"Mn": 3.92}, "with_spin_orbit": {"sizes_of_spin_moments_μB": {"Mn": 3.92}, "net_spin_moment_μB_per_formula_unit": 5.0}, "without_it_on_the_same_k_points": {"sizes_of_spin_moments_μB": {"Mn": 3.92}, "net_spin_moment_μB_per_formula_unit": 5.0}, "list_of_orders": [{"order": "spins opposed in all of the Mn–Mn pairs at 4.00 Å and half at 12.44 Å", "energy_meV_per_magnetic_atom": -0.5}, {"order": "spins opposed in none of the Mn–Mn pairs at 4.00 Å and all at 12.44 Å", "energy_meV_per_magnetic_atom": 0.0}, {"order": "spins opposed in none of the Mn–Mn pairs at 4.00 Å and half at 12.44 Å", "energy_meV_per_magnetic_atom": 0.0}, {"order": "parallel spins", "energy_meV_per_magnetic_atom": 0}]}, "ground_state": {"method": "r²SCAN+rVV10", "program": "dft", "energy_above_hull_meV_per_atom": 87}, "notes_on_the_results": {"notes": ["By their coarse meshes of k-points, the list's energies can be several meV off.", "The lowest orders that were compared lie within 1 meV per magnetic atom of each other, so in this method the crystal would order only below about 10 K, if at all, unless other pairs of spins couple more strongly.", "Its volume ends 5% smaller than in the measured structure from which it began. The calculation leaves out thermal and zero-point expansion.", "The magnetic order is undecided, since the lowest states are too close to rank with confidence. One of them has opposed spins and no net moment, and the values are for another.", "No state is clearly lower than this one, of those found from four collinear starts. The list's distances and energies, per Mn, are from rougher runs with fewer k-points, on the structure relaxed from parallel spins. With the full k-points, and relaxed only where that promised a gain, the best other state lies 0.5 meV per Mn lower. That is so slight that parallel spins are shown by convention. In the rougher runs, an opposed order at −0.5 meV per Mn has a gap in r²SCAN+rVV10 that is 0.05 eV wider than parallel spins'.", "Holding a net 1 μB per Mn in place of 5 costs 2.2 eV with no atom moved, so that wasn't relaxed. Holding a net 3 μB per Mn in place of 5 costs 1.7 eV with no atom moved, so that wasn't relaxed."]}}